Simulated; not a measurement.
{"formula": "Rb4TlBr5", "space_group": "I4/m", "property": "band gap under pressure", "method": {"name": "r²SCAN+rVV10, from cells of slightly less and more volume with the shape and atoms relaxed, at 0 K", "program": "dft", "known_error": "In our tests of r²SCAN on nine mostly stiff crystals without moments, the gap's dE/d ln V was on average 1.0 eV from the measured one and its dE/dP 7 meV per GPa, though a soft crystal's error per GPa can be many times that."}, "notes": ["The slopes leave out spin–orbit coupling, which can change them.", "The remaining notes are on the crystal's structure and ground state.", "Without spin–orbit coupling, the gap in r²SCAN+rVV10 of a halide of Tl or Pb is typically about 10% too narrow.", "With spin–orbit coupling a gap in r²SCAN+rVV10 is usually too narrow, so it needn't be nearer the real one than the gap without."], "caution": "Some of these results are doubtful; see the notes after them.", "values": {"gap_slope_with_pressure_meV_per_GPa": -52.0, "gap_slope_with_log_volume_eV": 0.88, "least_direct_gap_slope_with_log_volume_eV": 0.87, "hydrostatic_bulk_modulus_GPa": 16.9}, "structure": {"cell": {"a": 10.742, "c": 6.793}, "sites": [["Rb", "8h", 0.201, 0.4008, 0], ["Tl", "2a", 0, 0, 0], ["Br", "2b", 0, 0, 0.5], ["Br", "8h", 0.0978, 0.7045, 0]], "relaxed_in": "r²SCAN+rVV10", "starting_structure": "a calculated one from the Alexandria database"}, "ground_state": {"method": "r²SCAN+rVV10", "program": "dft", "energy_above_hull_meV_per_atom": 10, "band_gap_eV": 4.15, "band_gap_with_spin_orbit_eV": 3.7, "magnetic_order": "none"}, "notes_on_the_results": {"notes": ["With 2% less and more volume (steps of 0.02 in ln V), and the shape and atoms relaxed, the pressure changes by +0.36 and −0.32 GPa, which is a bulk modulus of 16.9 GPa. Each 1% of volume changes a by 0.33% and c by 0.34%.", "The r²SCAN+rVV10 gap changes by −18 meV when squeezed and by +17 meV when stretched, so dE/d ln V is 0.88 eV and dE/dP is −52.0 meV per GPa.", "The least direct gap changes by −18 meV when squeezed and by +17 meV when stretched, so its dE/d ln V is 0.87 eV and its dE/dP is −51.6 meV per GPa.", "A slope of under 1 eV in the volume is within the method's error, so even its sign is unsure."]}, "run_times": {"this_property": ["r²SCAN+rVV10 relaxation in a fixed cell, 5 runs (10 atoms, 96 k-points): from 5 s (1 step) to 12 s (2 steps) on 16 vCPUs (Intel Xeon), summing to 43 s.", "r²SCAN+rVV10 single point with band energies, 3 runs (10 atoms, 32 k-points, bands at 34 k-points): 6 to 11 s each on 16 vCPUs (Intel Xeon), summing to 23 s.", "Together these used 18 vCPU-minutes."]}}